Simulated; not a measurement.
{"formula": "BaSrMgAsP", "space_group": "Cmc2_1", "property": "relaxed structure and formation energy", "method": {"name": "r²SCAN+rVV10", "program": "dft"}, "notes": ["A learned potential took the relaxation's first steps, and DFT finished it. No distortion of lower symmetry was looked for, except any that an order of spins or orbitals brings, so the crystal may be unstable against one.", "The hull is built from a list of measured and predicted phases of these elements, in the same method. Most of those were relaxed by a learned potential and then loosely by DFT, which in a few left the potential's cell as it was.", "Our list of phases has no other structure of this formula, so none was compared.", "The gap in r²SCAN+rVV10 is typically 20 to 30% too narrow, by our tests."], "values": {"formation_energy_eV_per_atom": -1.218, "energy_above_hull_meV_per_atom": 57, "cohesive_energy_eV_per_atom": 3.74, "band_gap_eV": 1.5, "gap_is_direct": false, "least_direct_gap_eV": 1.71, "density_g_per_cm3": 4.04, "volume_Å3_per_atom": 29.22, "magnetic_order": "none", "dimensions_of_bonding": 3, "is_polar": true, "nearest_neighbours_Å": {"Mg–As": 2.66, "Mg–P": 2.74, "Sr–As": 3.03, "Ba–As": 3.18}, "neighbours": {"Ba": "1 As at 3.18 Å and 4 P (2 at 3.19 and 2 at 3.36 Å) [distorted BaAsP₄ square pyramid; 1 more As at 4.10 Å]", "Sr": "3 As (1 at 3.03 and 2 at 3.15 Å) and 2 P at 3.23 Å [SrAs₃P₂ square pyramid]", "Mg": "2 As at 2.66 Å and 2 P at 2.74 and 2.80 Å [MgAs₂P₂ tetrahedron]", "As": "2 Mg at 2.66 Å (112° apart), 3 Sr (1 at 3.03 and 2 at 3.15 Å) and 1 Ba at 3.18 Å", "P": "2 Mg at 2.74 and 2.80 Å (134° apart), 4 Ba (2 at 3.19 and 2 at 3.36 Å) and 2 Sr at 3.23 Å"}, "shortest_distances_of_other_pairs_Å": {"Ba–Mg": 3.42, "Ba–Sr": 3.64, "Sr–Mg": 3.71}, "lowest_mixture_of_other_formulas": [{"formula": "BaSrMgAs2", "space_group": "Cmc2_1", "share_of_atoms": 0.5, "formation_energy_eV_per_atom": -1.301, "structure_is_by_analogy": true}, {"formula": "BaSrMgP2", "space_group": "Cmc2_1", "share_of_atoms": 0.5, "formation_energy_eV_per_atom": -1.249, "structure_is_from": "OQMD"}], "energy_above_that_mixture_meV_per_atom": 57}, "structure": {"cell": {"a": 4.418, "b": 16.232, "c": 8.15}, "sites": [["Ba", "4a", 0, 0.0512, 0], ["Sr", "4a", 0, 0.1989, 0.3358], ["Mg", "4a", 0, 0.4055, 0.1371], ["As", "4a", 0, 0.1793, 0.705], ["P", "4a", 0, 0.446, 0.8109]], "relaxed_in": "r²SCAN+rVV10", "before_relaxation": {"source": "a calculated one from the Open Quantum Materials Database", "space_group": "Cmc2_1", "cell": {"a": 4.448, "b": 16.479, "c": 8.184}, "sites": [["Ba", "4a", 0, 0.0487, 0], ["Sr", "4a", 0, 0.1996, 0.3405], ["Mg", "4a", 0, 0.4054, 0.1391], ["As", "4a", 0, 0.1788, 0.71], ["P", "4a", 0, 0.4444, 0.811]]}}, "notes_on_the_results": {"notes": ["Through its 1 As and 4 P, Ba shares edges with 4 Ba, 2 Sr and 4 Mg, and corners with 4 Ba (Ba–P–Ba 144°), 7 Sr and 2 Mg. Through its 3 As and 2 P, Sr shares edges with 2 Ba, 2 Sr and 3 Mg, and corners with 7 Ba, 4 Sr (Sr–As–Sr 106°) and 4 Mg. Through its 2 As and 2 P, Mg shares edges with 4 Ba and 3 Sr, and corners with 2 Ba, 4 Sr and 4 Mg (Mg–As/P–Mg 112 to 134°).", "The formation energy is relative to bcc Ba, fcc Sr (ferromagnetic in r²SCAN+rVV10, unlike the real metal; the moments lower that metal by about 8 meV per Sr atom), hcp Mg, grey As and black P (measured enthalpies usually start from red P or else from white P, which lies higher).", "No moments survive from a start with parallel spins.", "The band gap is indirect, from Γ to the zone-boundary point k = (0, 1, 0). The least direct gap lies at Γ. Here k is in the reciprocal axes of the conventional cell."], "on_the_method": {"known_error": "On compounds with a large volume per atom in our tests, it missed measured formation enthalpies by 0.06 eV per atom and volumes by 1.7% on average. Its competing phases and elements may have used any of our builds. Put on one zero, their energies agreed within 0.13 meV per atom in nine of ten, but about one magnetic run in fifty ended in another state."}}, "run_times": {"relaxation_and_ground_state": ["The learned potential PET-MAD, first guess at the structure, which DFT may not use (10 atoms): 11 s on 4 vCPUs (AMD EPYC).", "r²SCAN+rVV10 single point, 2 runs (10 atoms): 18 s (45 k-points, spin-polarised) and 18 s (144 k-points) on 4 vCPUs (AMD EPYC).", "r²SCAN+rVV10 relaxation (10 atoms, 45 k-points, 6 steps): 25 s on 4 vCPUs (AMD EPYC).", "r²SCAN+rVV10 single point with band energies (10 atoms, 45 k-points, bands at 45 k-points): 7 s on 16 vCPUs (AMD EPYC).", "r²SCAN+rVV10 single point with band energies (10 atoms, 45 k-points, bands at 8 k-points): 13 s on 4 vCPUs (AMD EPYC).", "Together these used 7.5 vCPU-minutes."]}}